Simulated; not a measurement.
{"formula": "C12H19BO4", "space_group": "P-1", "property": "orbital make-up of the electronic states", "method": {"name": "r²SCAN+rVV10, with Löwdin's projections of the states", "program": "our DFT code", "known_error": "In our tests on 61 crystals, our DFT code and VASP agreed within 0.05 eV on a centre and 1 point on a share nine times in ten, but another choice of orbitals often changes a share by 10 to 60% of itself, and typically moves a centre by 0.1 eV, or by 0.3 for an early metal's d and 0.7 for a metal's p."}, "notes": ["Our DFT code projects the states on free atoms' orbitals, made orthogonal by Löwdin's method, and our own script averages over energy, so counts and shares are approximate.", "A shell's centre is the mean energy of the middle 80% of its filled states, over all its element's atoms, and its marks are the means around their 10% and 90% points. Its count includes its share of the bonds, so a formally empty shell has one too.", "What a shell has below the lowest energy that is counted, as in the 2s bands of N, O and F, is left out, so its count can be short.", "Energies are from the valence-band top, and states are counted down to −12 eV. A shell may have gaps between its marks, so its centre is a mean and needn't be a level. Weight in a distant band can pull a mark far out, and the centre too.", "The shares of the highest filled and the lowest empty state are means over any states that are degenerate with them. Those within 0.3 eV can differ, since a flatter band nearby can outweigh that state.", "The rest of the states lies in shells that aren't named, such as most elements' outer s, or in no orbital, as between the atoms.", "The remaining notes are on the crystal's structure and ground state.", "In a crystal of molecules, the gap in r²SCAN+rVV10 was typically 35 to 45% narrower than by G₀W₀ in our tests."], "structure": {"cell": {"a": 7.768, "b": 8.607, "c": 9.205, "alpha": 101.93, "beta": 91.5, "gamma": 92.46}, "sites": [["C", "2i", 0.0083, 0.2048, 0.2125], ["C", "2i", 0.1, 0.7031, 0.8757], ["C", "2i", 0.1171, 0.2397, 0.4642], ["C", "2i", 0.1395, 0.7959, 0.0333], ["C", "2i", 0.1311, 0.3388, 0.6055], ["C", "2i", 0.1846, 0.0892, 0.438], ["C", "2i", 0.2115, 0.2851, 0.7199], ["C", "2i", 0.263, 0.0382, 0.557], ["C", "2i", 0.2797, 0.1343, 0.7008], ["C", "2i", 0.3082, 0.7829, 0.3991], ["C", "2i", 0.3768, 0.5096, 0.2671], ["C", "2i", 0.3821, 0.6279, 0.4154], ["H", "2i", 0.0212, 0.8215, 0.0935], ["H", "2i", 0.0314, 0.5898, 0.8782], ["H", "2i", 0.0573, 0.9091, 0.7821], ["H", "2i", 0.0768, 0.4546, 0.6214], ["H", "2i", 0.1339, 0.1819, 0.1627], ["H", "2i", 0.1729, 0.0127, 0.329], ["H", "2i", 0.1713, 0.7665, 0.3656], ["H", "2i", 0.2105, 0.9084, 0.0336], ["H", "2i", 0.2189, 0.7274, 0.094], ["H", "2i", 0.22, 0.6747, 0.8184], ["H", "2i", 0.2232, 0.3616, 0.8297], ["H", "2i", 0.245, 0.4851, 0.2212], ["H", "2i", 0.3086, 0.5791, 0.497], ["H", "2i", 0.3775, 0.8348, 0.3172], ["H", "2i", 0.4267, 0.3964, 0.28], ["H", "2i", 0.4421, 0.1428, 0.046], ["H", "2i", 0.4544, 0.5539, 0.1855], ["H", "2i", 0.4373, 0.8827, 0.7154], ["H", "2i", 0.4846, 0.3486, 0.5413], ["B", "2i", 0.3732, 0.0839, 0.834], ["O", "2i", 0.0327, 0.2994, 0.3596], ["O", "2i", 0.327, 0.8907, 0.5408], ["O", "2i", 0.3787, 0.1835, 0.9695], ["O", "2i", 0.4533, 0.9409, 0.8177]], "relaxed_in": "r²SCAN+rVV10", "starting_structure": "a measured one from the Crystallography Open Database"}, "values": {"filled_shells": {"C 2p": {"electrons_per_atom": 2.9, "centre_eV": -5.04, "lower_mark_eV": -9.0, "upper_mark_eV": -1.9}, "H 1s": {"electrons_per_atom": 0.7, "centre_eV": -5.45, "lower_mark_eV": -9.9, "upper_mark_eV": -2.9}, "B 2p": {"electrons_per_atom": 1.3, "centre_eV": -5.55, "lower_mark_eV": -8.7, "upper_mark_eV": -3.0}, "O 2p": {"electrons_per_atom": 4.6, "centre_eV": -4.96, "lower_mark_eV": -8.9, "upper_mark_eV": -2.1}}, "shares_within_0.3_eV_of_the_valence_band_top_percent": {"C 2p": 66, "O 2p": 28, "H 1s": 4, "B 2p": 1, "the rest": 1}, "shares_within_0.3_eV_of_the_conduction_band_bottom_percent": {"C 2p": 67, "B 2p": 14, "O 2p": 12, "H 1s": 2, "the rest": 5}, "shares_of_the_highest_filled_state_percent": {"C 2p": 65, "O 2p": 29, "H 1s": 4, "B 2p": 1, "the rest": 1}, "shares_of_the_lowest_empty_state_percent": {"C 2p": 65, "B 2p": 16, "O 2p": 11, "H 1s": 3, "the rest": 5}}, "ground_state": {"method": "r²SCAN+rVV10", "program": "our DFT code", "energy_above_hull_meV_per_atom": 144, "magnetic_order": "none"}, "notes_on_the_results": {"notes": ["The remaining notes are on the crystal's structure and ground state.", "Its volume ends 6% smaller than in the measured structure from which it began. The calculation leaves out thermal and zero-point expansion."]}, "run_times": {"this_property": ["Our DFT code, r²SCAN+rVV10 single point with density of states (72 atoms, 36 k-points, 294-point k-mesh for the density of states): 3.6 min on 16 vCPUs (Intel Xeon)."]}}